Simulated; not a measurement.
{"formula": "EuSc2O4", "space_group": "Fd-3m", "property": "magnetic ground state among collinear orders", "method": {"name": "r²SCAN", "program": "dft", "known_error": "On compounds whose moments are Eu's in our tests, it told rightly whether a magnet has a net moment or is an antiferromagnet in 40 of 65, gave a net moment to 25 of the 51 antiferromagnets, and gave moments to all 6 that have no magnetic order. Its competing phases and elements may have used any of our builds. Put on one zero, their energies agreed within 0.13 meV per atom in nine of ten, but about one magnetic run in fifty ended in another state."}, "notes": ["The moments are spins alone, and a site's is that within a sphere whose radius is about 0.4 of its atom's shortest bond.", "r²SCAN can make the volume of a compound of divalent Eu 5% too small.", "r²SCAN puts europium's filled 4f states too high, so the real gap may be much wider than r²SCAN's."], "caution": "Some of these results are doubtful; see the notes after them.", "structure": {"origin_choice": 2, "cell": {"a": 9.21}, "sites": [["Eu", "8a", 0.125, 0.125, 0.125], ["Sc", "16d", 0.5, 0.5, 0.5], ["O", "32e", 0.2689, 0.2689, 0.2689]], "relaxed_in": "r²SCAN", "starting_structure": "a calculated one from the Open Quantum Materials Database"}, "values": {"magnetic_order": "antiferromagnetic", "kind_of_order_is_decided_in_this_method": true, "net_moment_μB_per_formula_unit": 0.0, "site_moments_μB": {"Eu": [6.51, -6.51]}, "list_of_orders": [{"order": "the ground state's order (spins opposed in all of the Eu–Eu pairs at 3.99 Å)", "energy_meV_per_magnetic_atom": -2.9}, {"order": "spins opposed in 3/4 of the Eu–Eu pairs at 3.99 Å", "energy_meV_per_magnetic_atom": -2.0}, {"order": "spins opposed in half of the Eu–Eu pairs at 3.99 Å", "energy_meV_per_magnetic_atom": -0.8}, {"order": "spins opposed in 1/4 of the Eu–Eu pairs at 3.99 Å", "energy_meV_per_magnetic_atom": -0.3}, {"order": "parallel spins", "energy_meV_per_magnetic_atom": 0}]}, "ground_state": {"method": "r²SCAN", "program": "dft", "energy_above_hull_meV_per_atom": 45}, "notes_on_the_results": {"notes": ["By their coarse meshes of k-points, the list's energies can be several meV off.", "The crystal lies 45 meV per atom above another structure of this formula, one built by analogy with a form of EuY₂O₄, in space group Pnma.", "Spins are opposed in all of the Eu–Eu pairs at 3.99 Å. The spins form alternating (100) layers, 2.3 Å apart.", "This is the lowest state found from five collinear starts. The list's distances and energies, per Eu, are from rougher runs with fewer k-points, on the structure relaxed from parallel spins. With the full k-points, and relaxed only where that promised a gain, this state lies 3.6 meV per Eu below parallel spins. Relaxing this order promised next to no gain, so its structure is the one to which the parallel start relaxed."]}}